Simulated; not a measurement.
{"formula": "Ba2Ga7Al", "space_group": "P-4m2", "property": "Bader charges", "method": {"name": "r²SCAN, with Bader's analysis of the density", "program": "our DFT code", "known_error": "In our tests on over 100 crystals, our DFT code's and VASP's mean charges of an element differed by 0.01 e in the median, and by about 0.3 e at most, in perchlorates, where our DFT code's match a calculation with all the electrons."}, "notes": ["Sites are numbered by element in the order of the structure's list, and are given only where an element's atoms differ by 0.05 e or more.", "A Bader charge is not an oxidation state: in a salt it's usually smaller, and in an alloy it also counts how the atoms share the space.", "Our own script averages the atoms' charges, and gives any maximum of the density on a bond between two like atoms of a non-metal or metalloid to those atoms.", "Electrons between the atoms, as in an electride, count as an atom's unless the density has a maximum there."], "values": {"mean_charges_e": {"Ba": 1.2, "Ga": -0.45, "Al": 0.74}, "charges_of_unlike_sites_e": {"Ga1": -0.23, "Ga2": -0.23, "Ga3": -0.25, "Ga4": -0.84, "Ga5": -0.38}, "mean_basin_volumes_Å3": {"Ba": 26.0, "Ga": 22.2, "Al": 16.1}}, "structure": {"cell": {"a": 4.537, "c": 10.867}, "sites": [["Ba", "2g", 0, 0.5, 0.2476], ["Ga", "1a", 0, 0, 0], ["Ga", "1b", 0.5, 0.5, 0], ["Ga", "1c", 0.5, 0.5, 0.5], ["Ga", "2g", 0, 0.5, 0.6307], ["Ga", "2g", 0, 0.5, 0.8712], ["Al", "1d", 0, 0, 0.5]], "relaxed_in": "r²SCAN", "starting_structure": "a calculated one from the Alexandria database"}, "ground_state": {"method": "r²SCAN", "program": "our DFT code", "energy_above_hull_meV_per_atom": 4, "magnetic_order": "none"}, "run_times": {"this_property": ["Our DFT code, r²SCAN single point with Bader charges (10 atoms, 384 k-points): 40 s on 4 vCPUs (AMD EPYC)."]}}